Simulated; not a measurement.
{"formula": "TmNiBi", "space_group": "F-43m", "property": "effective masses", "method": {"name": "r²SCAN without spin–orbit coupling or phonons, as the bare bands' conductivity masses, averaged over each edge's carriers at 300 K", "program": "Our DFT code and BoltzTraP2 26.3.1", "known_error": "We have no test on the edges of a gap that may lie between d levels, whose masses depend strongly on the functional."}, "notes": ["The distance to the next band is the least at one k-point, among the states within 0.1 eV of the edge.", "Spin–orbit coupling on its heavy atoms can change the masses markedly.", "Real 4f levels, which are left out, can lie within the gap, and then take the place of a band edge.", "Spin–orbit coupling splits a degenerate valence top, and in our tests on nine cubic crystals made the holes' density-of-states mass 1.8 times lighter.", "The remaining notes are on the crystal's structure and ground state.", "Tm is calculated as trivalent, with its 4f electrons held in the core, so their moment and levels are left out. Its PAW file is pslibrary's, regenerated with an added f projector that was set by agreement with VASP.", "Tm's empty 4f level may really lie below the conduction band, and narrow the gap.", "Without spin–orbit coupling, the gap in r²SCAN of a compound of Pb, Bi or Po can be far wider than the real one, as it is in PbTe and Bi₂Te₃.", "The ground state's values with spin–orbit coupling are our DFT code's without it, plus the changes that VASP finds in r²SCAN, since our DFT code can't add it with our PAW files that hold 4f electrons in the core."], "caution": "The crystal's structure or ground state is in some doubt; see the notes after the results.", "structure": {"cell": {"a": 6.37}, "sites": [["Tm", "4a", 0, 0, 0], ["Ni", "4c", 0.25, 0.25, 0.25], ["Bi", "4b", 0.5, 0.5, 0.5]], "relaxed_in": "r²SCAN", "starting_structure": "a calculated one from the Materials Project"}, "values": {"electron_mass_mₑ": 0.58, "electron_density_of_states_mass_mₑ": 2.8, "effective_density_of_conduction_states_at_300_K_per_cm3": 1.2e+20, "conduction_bottom_at": "X", "distance_to_the_next_conduction_band_eV": 1.59, "hole_mass_mₑ": 0.25, "hole_density_of_states_mass_mₑ": 0.78, "effective_density_of_valence_states_at_300_K_per_cm3": 1.7e+19, "valence_top_at": "Γ", "distance_to_the_next_valence_band_eV": 0.0}, "ground_state": {"method": "r²SCAN", "program": "our DFT code", "energy_above_hull_meV_per_atom": 0, "magnetic_order_without_4f_moments": "none"}, "notes_on_the_results": {"notes": ["Three bands meet at the valence top.", "The remaining notes are on the crystal's structure and ground state.", "The ground state's band edges weren't searched for again with spin–orbit coupling, so its gap with that may be too wide."]}, "run_times": {"this_property": ["Our DFT code, r²SCAN single point with band energies, 7 runs (3 atoms, 7×7×7 k-mesh): from 3 s (bands at 1 k-point) to 12 s (bands at 242 k-points) on 4 vCPUs (AMD EPYC), summing to 57 s.", "BoltzTraP2, band interpolation and Boltzmann transport (3 atoms, 4 bands, 554 irreducible k-points): 44 s on 4 vCPUs (AMD EPYC).", "Together these used 6.7 vCPU-minutes."]}}